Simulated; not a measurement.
{"formula": "BaCa2Te3", "space_group": "P-3m1", "property": "Seebeck coefficient against doping and temperature", "of": {"carriers": "electrons"}, "method": {"name": "Boltzmann equation at a constant relaxation time, on r²SCAN's bands with spin–orbit coupling and without rVV10", "program": "The DFT code and BoltzTraP2 26.3.1", "known_error": "In our only tests with gaps over 1 eV in r²SCAN, on three oxides and TiCoSb, whose gaps reach 2.2 eV, it fell short of all 14 measured coefficients, typically by a third. Our checks add no k-points between the lines that a note describes, so a value can occasionally be off by several times what they show, above all where many bands cross near an edge, as in a supercell."}, "notes": ["Each mass is that of one parabolic band with as many electrons and the same conductivity or Seebeck coefficient.", "The values without an axis are for grains of all orientations side by side.", "While one sign of carrier conducts, the coefficient depends on how the relaxation time changes with energy, and not on its length. The second set of values has scattering in proportion to the density of states, which in doped crystals missed measurements by more, nearly always falling short, and sometimes had the wrong sign.", "The highest power factor is sought among the dopings of 10¹⁷ to 10²¹ per cm³ that give the coefficient the carriers' own sign, and leave the Fermi level within 0.5 eV of the gap.", "Doping only moves the Fermi level in the static crystal's bands, which is crude at 10²¹ per cm³. Phonon drag and polarons are left out, and whether the crystal can be so doped or so heated isn't calculated.", "The remaining notes are on the crystal's structure and ground state.", "The gap in r²SCAN+rVV10 is typically 20 to 30% too narrow, by our tests.", "With spin–orbit coupling a gap in r²SCAN+rVV10 is usually too narrow, so it needn't be nearer the real one than the gap without."], "values": {"net_doping_per_cm3": [1e+18, 1e+19, 1e+20, 1e+21], "seebeck_coefficient_microvolt_per_K": {"300 K": [-488, -293, -120, -29], "600 K": [-579, -382, -193, -57], "900 K": [-631, -434, -241, -81]}, "seebeck_coefficient_with_scattering_by_density_of_states_microvolt_per_K": {"300 K": [-443, -249, -86, -13], "600 K": [-531, -334, -150, -28], "900 K": [-582, -384, -193, -47]}, "seebeck_coefficient_by_axis_microvolt_per_K": {"a": {"300 K": [-489, -293, -120, -31], "600 K": [-580, -382, -194, -61], "900 K": [-634, -436, -244, -88]}, "c": {"300 K": [-488, -292, -119, -26], "600 K": [-577, -380, -191, -47], "900 K": [-626, -428, -234, -65]}}, "conductivity_over_relaxation_time_1e18_per_ohm_m_s": {"300 K": [0.074, 0.74, 7.2, 62], "600 K": [0.071, 0.71, 7.0, 60], "900 K": [0.068, 0.68, 6.7, 58]}, "conductivity_over_relaxation_time_by_axis_1e18_per_ohm_m_s": {"a": {"300 K": [0.074, 0.74, 7.2, 64], "600 K": [0.071, 0.71, 7.0, 63], "900 K": [0.069, 0.69, 6.8, 62]}, "c": {"300 K": [0.073, 0.73, 7.1, 58], "600 K": [0.07, 0.7, 6.8, 55], "900 K": [0.066, 0.66, 6.4, 51]}}, "undoped_seebeck_coefficient_microvolt_per_K": {"900 K": -242}, "undoped_seebeck_coefficient_with_scattering_by_density_of_states_microvolt_per_K": {"900 K": -26}, "undoped_seebeck_coefficient_by_axis_microvolt_per_K": {"a": {"900 K": -258}, "c": {"900 K": -211}}, "undoped_conductivity_over_relaxation_time_1e18_per_ohm_m_s": {"900 K": 0.00059}, "undoped_conductivity_over_relaxation_time_by_axis_1e18_per_ohm_m_s": {"a": {"900 K": 0.00059}, "c": {"900 K": 0.00058}}, "undoped_carriers_of_each_sign_per_cm3": {"900 K": 5200000000000000.0}, "fermi_level_above_the_conduction_band_bottom_eV": {"300 K": [-0.08, -0.02, 0.07, 0.35], "600 K": [-0.22, -0.1, 0.04, 0.34], "900 K": [-0.38, -0.2, 0.0, 0.33]}, "conductivity_mass_in_electron_masses": {"300 K": [0.38, 0.38, 0.39, 0.46], "600 K": [0.4, 0.4, 0.41, 0.47], "900 K": [0.41, 0.42, 0.42, 0.48]}, "seebeck_mass_in_electron_masses": {"300 K": [0.96, 0.96, 0.97, 0.97], "600 K": [0.97, 0.97, 0.97, 0.96], "900 K": [0.97, 0.97, 0.97, 0.95]}, "highest_power_factor_over_relaxation_time_1e10_W_per_m_K2_s": {"300 K": 10, "600 K": 28, "900 K": 48}, "doping_at_that_power_factor_per_cm3": {"300 K": 8e+19, "600 K": 2e+20, "900 K": 3e+20}, "seebeck_coefficient_at_that_power_factor_microvolt_per_K": {"300 K": -135, "600 K": -138, "900 K": -148}, "gap_of_these_bands_eV": 1.53}, "structure": {"cell": {"a": 4.638, "c": 11.419}, "sites": [["Ba", "1a", 0, 0, 0], ["Ca", "2d", "1/3", "2/3", 0.3439], ["Te", "1b", 0, 0, 0.5], ["Te", "2d", "1/3", "2/3", 0.8104]], "relaxed_in": "r²SCAN+rVV10", "starting_structure": "a calculated one from the Alexandria database"}, "ground_state": {"method": "r²SCAN+rVV10", "program": "dft", "energy_above_hull_meV_per_atom": 25, "magnetic_order": "none"}, "notes_on_the_results": {"notes": ["The bands have a gap of 1.53 eV, against a gap of 1.77 eV without spin–orbit coupling.", "Within 0.3 eV of their bottom, the conduction bands have minima at M (3 valleys). Valleys with a barrier of under 15 meV between them count as one. Where two bands cross, the interpolation can make the crossing look like a valley.", "The sums count the calculated bands' states within 1.2 eV of the band edges, with BoltzTraP2's limit on the Fermi function's argument (fd._FD_XMAX) set to 60. For the second set, our script finds the mean squared velocity at each energy in bins of 0.005 meV, on up to eight randomly shifted k-meshes.", "BoltzTraP2 interpolated the bands from 500 k-points that symmetry leaves distinct, and misses further points near the edges by about 1 meV. The crystal's lattice planes lie up to 11.4 Å apart, so each k-point near a band edge was put on a line of 12 across the zone, at right angles to those planes. As a check, the sums were repeated with lines of half as many, and with a Fourier series that is smoother from one line to the next, each time with other random shifts. That changes the given tables of Seebeck coefficients and conductivities by 3% or less, with a coefficient's size taken as at least 86 μV/K and at most 500.", "The undoped values hang on the gap, and the coefficient above all on the assumption that electrons and holes have the same relaxation time. At 900 K they hold only for a perfect crystal, since a real one's defects can outnumber so few carriers. At 300 and 600 K so few carriers cross the gap that they aren't given."]}, "run_times": {"this_property": ["r²SCAN single point, 2 runs (6 atoms): 5 s (50 k-points) and 10 s (243 k-points) on 4 vCPUs (AMD EPYC).", "r²SCAN single point with band energies, 2 runs (6 atoms, 50 k-points): 7 s (bands at 20 k-points) and 12 s (bands at 52 k-points) on 4 vCPUs (AMD EPYC).", "r²SCAN+SOC single point with band energies, 3 runs (6 atoms, 50 k-points): from 9 s (bands at 31 k-points) to 19 s (bands at 113 k-points) on 16 vCPUs, summing to 40 s.", "r²SCAN+SOC single point with band energies, 2 runs (6 atoms, 50 k-points, bands at 153 k-points): 1.8 to 1.9 min each on 4 vCPUs (Intel Xeon).", "BoltzTraP2, band interpolation and Boltzmann transport, 3 runs (6 atoms, 8 bands): from 10 s (401 irreducible k-points) to 11 s (500 irreducible k-points) on 4 vCPUs (AMD EPYC), summing to 32 s.", "BoltzTraP2, band interpolation and search for valleys (6 atoms, 8 bands, 200 irreducible k-points): 3 s on 4 vCPUs (AMD EPYC).", "Together these used 30 vCPU-minutes."]}}